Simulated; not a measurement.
{"formula": "LaAu3", "space_group": "P6_3/mmc", "property": "relaxed structure and formation energy", "method": {"name": "r²SCAN", "program": "our DFT code", "known_error": "On alloys and other crystals with few anions or none in our tests, it missed measured formation enthalpies by 0.05 eV per atom and volumes by 1.5% on average. Its competing phases and elements may have used any of our builds. Put on one zero, their energies agreed within 0.13 meV per atom in nine of ten, but about one magnetic run in fifty ended in another state."}, "notes": ["A learned potential took the relaxation's first steps, and DFT finished it. No distortion of lower symmetry was looked for, except any that an order of spins or orbitals brings, so the crystal may be unstable against one.", "The values with spin–orbit coupling rest on a further run, with no atom moved. All the others leave it out. In our tests on six compounds, our DFT code and VASP differed by 0.01 eV per atom on average in the coupling's effect on the formation energy.", "The hull is built from a list of measured and predicted phases of these elements, in the same method. Most of those were relaxed by a learned potential and then loosely by DFT, which in a few left the potential's cell as it was.", "In our tests the cohesive energies of 22 transition metals missed by 0.4 eV per atom on average, and a compound carries its elements' errors in proportion.", "The states at the Fermi level are averaged over about 0.1 eV.", "The formation energy is relative to double hcp La and fcc Au.", "The relaxed crystal is itself among the listed phases, one from the Materials Project."], "structure": {"cell": {"a": 6.686, "c": 4.691}, "sites": [["La", "2c", "1/3", "2/3", 0.25], ["Au", "6h", 0.85, 0.7, 0.25]], "relaxed_in": "r²SCAN", "before_relaxation": {"source": "a calculated one from the Materials Project", "space_group": "P6_3/mmc", "cell": {"a": 6.681, "c": 4.7}, "sites": [["La", "2c", "1/3", "2/3", 0.25], ["Au", "6h", 0.8491, 0.6982, 0.25]]}}, "values": {"formation_energy_eV_per_atom": -0.738, "energy_above_hull_meV_per_atom": 36, "cohesive_energy_eV_per_atom": 4.29, "band_gap_eV": 0.0, "states_at_fermi_level_per_eV_per_atom": 0.36, "unenhanced_sommerfeld_coefficient_mJ_per_K2_per_mol_of_atoms": 0.85, "density_g_per_cm3": 13.35, "volume_Å3_per_atom": 22.7, "magnetic_order": "none", "formation_energy_with_spin_orbit_eV_per_atom": -0.727, "band_gap_with_spin_orbit_eV": 0.0, "states_at_fermi_level_with_spin_orbit_per_eV_per_atom": 0.4, "dimensions_of_bonding": 3, "is_polar": false, "nearest_neighbours_Å": {"Au–Au": 2.92, "La–Au": 3.16}, "neighbours": {"La": "12 Au (6 at 3.16 and 6 at 3.35 Å) [anticuboctahedron]", "Au": "6 Au (4 at 2.92 and 2 at 3.01 Å) and 4 La (2 at 3.16 and 2 at 3.35 Å)"}, "lowest_mixture_of_other_formulas": [{"formula": "La14Au51", "space_group": "P-6", "share_of_atoms": 0.707, "formation_energy_eV_per_atom": -0.712, "structure_is_from": "the Materials Project"}, {"formula": "LaAu2", "space_group": "Imma", "share_of_atoms": 0.293, "formation_energy_eV_per_atom": -0.883, "structure_is_from": "the Materials Project"}], "energy_above_that_mixture_meV_per_atom": 24}, "notes_on_the_results": {"notes": ["The crystal lies 36 meV per atom above another structure of this formula, one from our own calculations in space group P2_1/m. That structure has a formation energy of −0.774 eV per atom and 22.4 Å³ per atom, and is listed with 8 atoms in its primitive cell. On its own mesh of k-points, that structure's gap is zero in r²SCAN.", "No lower state came from starting with parallel spins."]}, "run_times": {"relaxation_and_ground_state": ["The learned potential PET-MAD, first guess at the structure, which DFT may not use (8 atoms): 12 s on 4 vCPUs (AMD EPYC).", "Our DFT code, r²SCAN single point, 5 runs (8 atoms): from 9 s (216 k-points, light settings) to 17 s (704 k-points) on 4 vCPUs (AMD EPYC), summing to 64 s.", "Our DFT code, r²SCAN relaxation (8 atoms, 288 k-points, 6 steps): 29 s on 4 vCPUs (AMD EPYC).", "Our DFT code, r²SCAN relaxation (8 atoms, 704 k-points, 5 steps): 11 s on 16 vCPUs (AMD EPYC).", "Our DFT code, r²SCAN single point with band energies (8 atoms, 324 k-points, bands at 120 k-points): 17 s on 4 vCPUs (AMD EPYC).", "Our DFT code, r²SCAN single point with density of states (8 atoms, 150 k-points, 1,200-point k-mesh for the density of states): 23 s on 4 vCPUs (AMD EPYC).", "Our DFT code, r²SCAN+SOC single point with density of states (8 atoms, 150 k-points, 1,200-point k-mesh for the density of states): 19 s on 16 vCPUs (AMD EPYC).", "Together these used 18 vCPU-minutes."]}}